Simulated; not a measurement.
{"formula": "SrCaF4", "space_group": "R-3m", "property": "electric field gradients and quadrupole couplings", "method": {"name": "r²SCAN", "program": "dft", "known_error": "In our tests on 74 crystals, 83 quadrupole couplings of various elements lay typically 10% from the measured ones, and within 25% four times in five, though small ones can be far off."}, "notes": ["The gradients are for atoms at rest. Vzz is the tensor's principal value of largest size. A coupling is the size of eQVzz/h, for the isotope's tabulated quadrupole moment Q (Stone, IAEA, INDC(NDS)-0833, 2021). A site's number counts its element's sites in the structure's order.", "The remaining notes are on the crystal's structure and ground state.", "The gap of a halide in r²SCAN is typically 25 to 35% too narrow, by our tests."], "structure": {"cell": {"a": 3.979, "c": 19.408}, "sites": [["Sr", "3a", 0, 0, 0], ["Ca", "3b", 0, 0, 0.5], ["F", "6c", 0, 0, 0.1292], ["F", "6c", 0, 0, 0.3794]], "relaxed_in": "r²SCAN", "starting_structure": "a calculated one from the Alexandria database"}, "values": {"sites": {"Sr": {"Vzz_1e21_V_per_m2": -0.6, "asymmetry": 0.0, "isotope": "87Sr", "quadrupole_coupling_size_MHz": 4.43, "highest_NQR_line_MHz": 0.738}, "Ca": {"Vzz_1e21_V_per_m2": -0.33, "asymmetry": 0.0, "Vzz_axis": "along c (towards a neighbouring F)", "isotope": "43Ca", "quadrupole_coupling_size_MHz": 0.323, "highest_NQR_line_MHz": 0.069}, "F1": {"Vzz_1e21_V_per_m2": -0.51, "asymmetry": 0.0}, "F2": {"Vzz_1e21_V_per_m2": 0.56, "asymmetry": 0.0}}}, "ground_state": {"method": "r²SCAN", "program": "dft", "energy_above_hull_meV_per_atom": 15, "magnetic_order": "none"}, "run_times": {"this_property": ["r²SCAN single point with electric field gradients (6 atoms, 500 k-points): 5 s on 4 vCPUs (AMD EPYC)."]}}